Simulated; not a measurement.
{"material": "amorphous AlN on Si", "family": "amorphous insulators on silicon, germanium and other cubic channels", "design": {"channel": "Si", "host": "Al", "guest": null, "share": 0.2, "nitrogen": 1}, "what": "one periodic stack of amorphous AlN and Si(001), with two interfaces", "formula": "Al83N93OSi88", "method": "A stack is periodic, with two abrupt interfaces on Si(001), and has no native oxide, interlayer, hydrogen or fixed charge. The insulator has just enough extra anions to take the electrons of the faces' cut bonds. The insulator was melted and quenched between the faces by the learned potential PET-MAD, with every mass set to 25 u, under restraints that keep the channel whole, its back bonds free of anions, the anions apart and the film unpolarised. Then r²SCAN relaxed it for up to about eight steps at one k-point, with the channel's inner planes held, and lined up the two sides by the potentials at their atoms. The insulator's edges are medians over 6 cells of the glass alone, which PET-MAD quenched and r²SCAN relaxed. They are from PBE0 with 1/ε∞ of exact exchange, in one snapshot of PET-MAD's zero-point and 300 K vibrations. The channel's edges are HSE06's at r²SCAN's lattice, with the valence edge raised as spin–orbit coupling raises r²SCAN's. The code is our DFT code, but for the channel's lattice and spin–orbit shift and the glass's ε∞, which are VASP's.", "check_against_measurements": {"summary": "This method failed its check, against internal photoemission from one group on 12 channels and photoemission from seven groups on silicon. Between channels, a change in the insulator's conduction edge over the channel's valence edge was 0.68 eV off (root mean square), where 0.5 was allowed and predicting no change gives 0.70. A change of insulator was 0.69 eV off for electrons, against 0.64, and 0.87 for holes, against 0.92. Without silica, both were about twice as far off as predicting no change. Against internal photoemission, the conduction edges of insulators other than silica lay 0.5 eV too low on silicon, on average, and 0.5 eV too high on germanium. Barriers for holes were 0.7 eV too high on average, and Al₂O₃'s and HfO₂'s on silicon 0.9 to 2.3 eV too high. Nine of the alloy channels weren't compared, SiGe among them. The channel's gap, which the barrier for electrons subtracts, is unchecked, as are the density, the permittivity and the bonds.", "properties": {}}, "caveats": ["The potential feels no long-range field, and it sets where the ions near the interface end up, and so the interface's dipole. Melting eight pairs again in r²SCAN moved their mean barriers by up to 0.7 eV, and the standard errors leave that out.", "A stack has a gap if r²SCAN gives it over 0.3 eV at its one k-point. The others are averaged in, and the mean is unsound if they are the majority.", "By our own rule, a cell is partly crystallised if its cations' strongest Bragg peak is over half a perfect crystal's. Glassy ones have 0.15 to 0.4 of it, and some lie between.", "The hybrid's gaps of these glasses can miss those of real films by about 2 eV either way. Silica's is 9.9 eV against a measured 8.9 (Afanas'ev and Stesmans, 2000)."], "why_null": "On silicon, melts by this potential put the conduction edges of Al₂O₃, AlN and ZrO₂ 0.9 to 1.7 eV below those from internal photoemission, so such melts' barriers are left null where the cations are mostly Al or mostly Zr.", "against_photoemission": "In this design's mean, the insulator's conduction edge over the channel's valence edge is 1.86 eV below one group's measured value, and the barrier for holes is 0.30 eV below what follows from that group's gap of the insulator.", "this_stack": {"electron_barrier_ev": null, "hole_barrier_ev": null, "r2scan_gap_at_one_k_point_ev": 1.055}, "mean_of_all_stacks": {"electron_barrier_ev": null, "hole_barrier_ev": null, "percent_with_a_gap": 50.0}, "partly_crystallised": false, "strongest_bragg_peak_of_the_cations": 0.161, "mean_atom_of_the_channel_faces": {"bonds_to_insulator_anions": 1.938, "bonds_to_insulator_cations": 0.438, "bonds_along_the_face": 0.0, "share_with_under_four_bonds": 0.062}, "largest_force_left_ev_angstrom": 0.043, "quench_ps": 13.8, "structure_from_learned_potential": {"lattice_angstrom": [[10.88, 0.0, 0.0], [0.0, 10.88, 0.0], [0.0, 0.0, 33.259]], "sites_fractional": [["Si", 0.9692, 0.991, 0.4138], ["Si", 0.2647, 0.2695, 0.4063], ["Si", 0.9826, 0.4801, 0.4047], ["Si", 0.2545, 0.7751, 0.4111], ["Si", 0.4678, 0.9833, 0.4089], ["Si", 0.7717, 0.2899, 0.4142], ["Si", 0.4643, 0.4909, 0.4102], ["Si", 0.7637, 0.7658, 0.4085], ["Si", 0.1182, 0.3664, 0.3647], ["Si", 0.3786, 0.1317, 0.3659], ["Si", 0.1147, 0.8837, 0.371], ["Si", 0.3675, 0.6352, 0.3679], ["Si", 0.6184, 0.3812, 0.3718], ["Si", 0.8693, 0.1373, 0.3711], ["Si", 0.6188, 0.8753, 0.3699], ["Si", 0.8732, 0.6269, 0.3671], ["Si", 0.9949, 0.2434, 0.3257], ["Si", 0.2474, 0.0015, 0.3284], ["Si", 0.0, 0.7528, 0.3278], ["Si", 0.2473, 0.501, 0.3276], ["Si", 0.5064, 0.2542, 0.327], ["Si", 0.7473, 0.004, 0.3297], ["Si", 0.499, 0.7515, 0.3272], ["Si", 0.7459, 0.4999, 0.3283], ["Si", 0.125, 0.125, 0.2862], ["Si", 0.375, 0.375, 0.2862], ["Si", 0.125, 0.625, 0.2862], ["Si", 0.375, 0.875, 0.2862], ["Si", 0.625, 0.125, 0.2862], ["Si", 0.875, 0.375, 0.2862], ["Si", 0.625, 0.625, 0.2862], ["Si", 0.875, 0.875, 0.2862], ["Si", 0.0, 0.0, 0.2453], ["Si", 0.25, 0.25, 0.2453], ["Si", 0.0, 0.5, 0.2453], ["Si", 0.25, 0.75, 0.2453], ["Si", 0.5, 0.0, 0.2453], ["Si", 0.75, 0.25, 0.2453], ["Si", 0.5, 0.5, 0.2453], ["Si", 0.75, 0.75, 0.2453], ["Si", 0.125, 0.375, 0.2044], ["Si", 0.375, 0.125, 0.2044], ["Si", 0.125, 0.875, 0.2044], ["Si", 0.375, 0.625, 0.2044], ["Si", 0.625, 0.375, 0.2044], ["Si", 0.875, 0.125, 0.2044], ["Si", 0.625, 0.875, 0.2044], ["Si", 0.875, 0.625, 0.2044], ["Si", 0.0, 0.25, 0.1636], ["Si", 0.25, 0.0, 0.1636], ["Si", 0.0, 0.75, 0.1636], ["Si", 0.25, 0.5, 0.1636], ["Si", 0.5, 0.25, 0.1636], ["Si", 0.75, 0.0, 0.1636], ["Si", 0.5, 0.75, 0.1636], ["Si", 0.75, 0.5, 0.1636], ["Si", 0.125, 0.125, 0.1227], ["Si", 0.375, 0.375, 0.1227], ["Si", 0.125, 0.625, 0.1227], ["Si", 0.375, 0.875, 0.1227], ["Si", 0.625, 0.125, 0.1227], ["Si", 0.875, 0.375, 0.1227], ["Si", 0.625, 0.625, 0.1227], ["Si", 0.875, 0.875, 0.1227], ["Si", 0.0043, 0.9941, 0.0816], ["Si", 0.2514, 0.2459, 0.0794], ["Si", 0.0091, 0.4953, 0.0793], ["Si", 0.2532, 0.7517, 0.0828], ["Si", 0.496, 0.0084, 0.0789], ["Si", 0.7536, 0.249, 0.0817], ["Si", 0.5039, 0.5018, 0.0839], ["Si", 0.7546, 0.7472, 0.0782], ["Si", 0.1386, 0.3701, 0.0354], ["Si", 0.3796, 0.1424, 0.0324], ["Si", 0.142, 0.8827, 0.0403], ["Si", 0.3883, 0.6326, 0.0443], ["Si", 0.6317, 0.3853, 0.0436], ["Si", 0.8986, 0.1393, 0.0417], ["Si", 0.6183, 0.8768, 0.0392], ["Si", 0.8996, 0.6296, 0.0361], ["Si", 0.9983, 0.2673, 0.9884], ["Si", 0.2675, 0.9974, 0.9916], ["Si", 0.0775, 0.7155, 0.9987], ["Si", 0.2849, 0.5009, 0.0016], ["Si", 0.4953, 0.3041, 0.9947], ["Si", 0.7752, 0.9971, 0.0114], ["Si", 0.4663, 0.7771, 0.9958], ["Si", 0.7878, 0.4759, 0.0028], ["N", 0.2234, 0.9383, 0.504], ["Al", 0.5536, 0.5148, 0.7669], ["Al", 0.8054, 0.0602, 0.9201], ["Al", 0.228, 0.8442, 0.9375], ["N", 0.1548, 0.4553, 0.5911], ["N", 0.1053, 0.3029, 0.7763], ["N", 0.5999, 0.8498, 0.6792], ["Al", 0.9051, 0.3661, 0.7146], ["Al", 0.5625, 0.9622, 0.4985], ["N", 0.5977, 0.3242, 0.678], ["Al", 0.0508, 0.9275, 0.5045], ["Al", 0.1707, 0.9421, 0.7299], ["N", 0.6223, 0.3369, 0.5869], ["Al", 0.2216, 0.9588, 0.6415], ["N", 0.559, 0.5833, 0.5359], ["N", 0.7481, 0.9831, 0.5003], ["N", 0.5309, 0.1023, 0.7219], ["N", 0.0045, 0.5306, 0.9102], ["Al", 0.6424, 0.4961, 0.8517], ["N", 0.029, 0.9352, 0.561], ["Al", 0.4715, 0.4745, 0.5023], ["Al", 0.7487, 0.8353, 0.7814], ["Al", 0.6675, 0.4946, 0.6765], ["N", 0.9583, 0.2637, 0.5065], ["N", 0.583, 0.0771, 0.8164], ["N", 0.4874, 0.8084, 0.5012], ["Al", 0.8402, 0.6395, 0.6469], ["N", 0.2607, 0.7128, 0.8993], ["Al", 0.5309, 0.2535, 0.6307], ["N", 0.079, 0.8606, 0.8274], ["Al", 0.7266, 0.0397, 0.6246], ["N", 0.3846, 0.2677, 0.5961], ["Al", 0.2062, 0.5517, 0.543], ["Al", 0.4907, 0.9902, 0.6778], ["N", 0.8165, 0.1259, 0.584], ["Al", 0.2178, 0.9679, 0.8209], ["Al", 0.6394, 0.8349, 0.9251], ["Al", 0.7575, 0.9144, 0.694], ["Al", 0.7422, 0.3203, 0.9473], ["Al", 0.7494, 0.7345, 0.8645], ["N", 0.9952, 0.0473, 0.4654], ["Al", 0.0579, 0.3088, 0.5543], ["Al", 0.0256, 0.7388, 0.7905], ["N", 0.782, 0.8735, 0.8344], ["Al", 0.5956, 0.0123, 0.7664], ["Al", 0.4424, 0.6876, 0.8993], ["Al", 0.6248, 0.7801, 0.6245], ["N", 0.8735, 0.7347, 0.7622], ["N", 0.6723, 0.6084, 0.6299], ["Al", 0.9649, 0.4164, 0.4809], ["N", 0.7654, 0.2175, 0.9039], ["Al", 0.2424, 0.5249, 0.454], ["N", 0.8764, 0.3947, 0.4317], ["N", 0.1172, 0.7759, 0.7387], ["N", 0.0874, 0.2022, 0.5984], ["N", 0.0429, 0.2335, 0.9407], ["N", 0.0465, 0.9905, 0.644], ["N", 0.7571, 0.9704, 0.7484], ["Al", 0.5432, 0.7368, 0.7206], ["Al", 0.3123, 0.7943, 0.494], ["Al", 0.3456, 0.1036, 0.7285], ["N", 0.2449, 0.3624, 0.8952], ["Al", 0.2238, 0.6497, 0.728], ["N", 0.4113, 0.553, 0.6083], ["N", 0.9515, 0.9934, 0.8984], ["N", 0.2928, 0.0079, 0.5914], ["N", 0.5507, 0.0638, 0.5462], ["Al", 0.0613, 0.2199, 0.8213], ["N", 0.8814, 0.7924, 0.6756], ["N", 0.5626, 0.3464, 0.7684], ["N", 0.4155, 0.4364, 0.9711], ["Al", 0.464, 0.9866, 0.5899], ["Al", 0.7863, 0.2939, 0.5858], ["Al", 0.6929, 0.1793, 0.7016], ["Al", 0.0394, 0.3289, 0.6309], ["N", 0.6411, 0.0022, 0.9074], ["Al", 0.3046, 0.0285, 0.4636], ["N", 0.7193, 0.7273, 0.4562], ["N", 0.916, 0.1177, 0.8178], ["N", 0.9868, 0.3414, 0.8553], ["Al", 0.8362, 0.5866, 0.9194], ["Al", 0.0972, 0.1754, 0.4864], ["Al", 0.37, 0.8375, 0.7678], ["N", 0.7443, 0.8843, 0.5924], ["N", 0.5851, 0.2538, 0.9565], ["Al", 0.9909, 0.0642, 0.5959], ["N", 0.2361, 0.1892, 0.452], ["N", 0.2965, 0.4714, 0.5047], ["N", 0.7061, 0.3385, 0.8317], ["N", 0.0623, 0.778, 0.95], ["N", 0.3779, 0.7071, 0.7301], ["Al", 0.488, 0.2888, 0.7222], ["Al", 0.5882, 0.1699, 0.9084], ["N", 0.4793, 0.299, 0.5033], ["N", 0.2189, 0.6999, 0.458], ["N", 0.9447, 0.6867, 0.6027], ["O", 0.1561, 0.5025, 0.7334], ["N", 0.5648, 0.5899, 0.8133], ["Al", 0.2471, 0.1683, 0.58], ["Al", 0.5655, 0.2006, 0.4694], ["N", 0.1944, 0.7924, 0.628], ["Al", 0.5628, 0.2439, 0.8232], ["Al", 0.1301, 0.6267, 0.9283], ["Al", 0.7214, 0.0121, 0.5533], ["Al", 0.4053, 0.3942, 0.9076], ["Al", 0.0762, 0.3637, 0.905], ["N", 0.1807, 0.1133, 0.8529], ["N", 0.2845, 0.9932, 0.7686], ["Al", 0.9938, 0.5376, 0.5802], ["N", 0.512, 0.5237, 0.8956], ["Al", 0.0905, 0.0906, 0.9137], ["N", 0.3487, 0.8645, 0.9787], ["Al", 0.8804, 0.0893, 0.7627], ["N", 0.18, 0.6003, 0.9805], ["Al", 0.6318, 0.9594, 0.8528], ["N", 0.199, 0.2264, 0.5292], ["N", 0.8628, 0.3463, 0.9863], ["Al", 0.3159, 0.4213, 0.6043], ["N", 0.9536, 0.7835, 0.5044], ["Al", 0.9591, 0.5146, 0.8547], ["Al", 0.2043, 0.884, 0.5641], ["N", 0.3096, 0.9874, 0.688], ["N", 0.3243, 0.2663, 0.7176], ["N", 0.4683, 0.2477, 0.8741], ["Al", 0.0483, 0.6548, 0.4835], ["Al", 0.8214, 0.8463, 0.4754], ["N", 0.3336, 0.4034, 0.4242], ["Al", 0.8155, 0.5905, 0.7364], ["N", 0.5086, 0.5494, 0.4547], ["Al", 0.2976, 0.2236, 0.8701], ["N", 0.3329, 0.7954, 0.8202], ["Al", 0.3312, 0.7069, 0.6107], ["Al", 0.9762, 0.0961, 0.6826], ["Al", 0.4666, 0.7223, 0.5494], ["Al", 0.5866, 0.6722, 0.4813], ["N", 0.552, 0.0753, 0.6317], ["N", 0.7222, 0.2122, 0.4557], ["N", 0.0072, 0.006, 0.7298], ["N", 0.807, 0.235, 0.7384], ["N", 0.5568, 0.8355, 0.7723], ["Al", 0.9034, 0.81, 0.5644], ["N", 0.8239, 0.9635, 0.9665], ["N", 0.8685, 0.8773, 0.4228], ["N", 0.4856, 0.0563, 0.4577], ["Al", 0.5028, 0.7417, 0.8205], ["N", 0.8831, 0.4592, 0.7646], ["Al", 0.0236, 0.8134, 0.6375], ["N", 0.2048, 0.0119, 0.9439], ["Al", 0.938, 0.9613, 0.8436], ["N", 0.0672, 0.5177, 0.4474], ["N", 0.797, 0.0725, 0.6723], ["N", 0.476, 0.8103, 0.5977], ["N", 0.5688, 0.7875, 0.8707], ["N", 0.3412, 0.9005, 0.4267], ["Al", 0.1969, 0.7257, 0.845], ["N", 0.5291, 0.7167, 0.9515], ["N", 0.6356, 0.5897, 0.7243], ["Al", 0.3062, 0.3011, 0.4943], ["Al", 0.9602, 0.8295, 0.7234], ["Al", 0.8451, 0.1321, 0.4838], ["N", 0.2792, 0.7177, 0.5483], ["N", 0.8423, 0.5067, 0.6845], ["Al", 0.1714, 0.3252, 0.7266], ["Al", 0.0558, 0.464, 0.7802], ["N", 0.7237, 0.502, 0.9539], ["N", 0.7956, 0.756, 0.9187], ["N", 0.0341, 0.5323, 0.5249], ["Al", 0.5126, 0.238, 0.5545], ["N", 0.0323, 0.2824, 0.6854], ["Al", 0.9224, 0.8612, 0.9346], ["Al", 0.8379, 0.2525, 0.8546], ["N", 0.9198, 0.3894, 0.5932], ["Al", 0.7497, 0.347, 0.7775], ["Al", 0.5765, 0.5211, 0.5899], ["N", 0.7947, 0.5707, 0.8636], ["Al", 0.559, 0.5439, 0.9493], ["N", 0.0748, 0.5983, 0.8186]]}, "structure_after_r2scan": {"lattice_angstrom": [[10.88, 0.0, 0.0], [0.0, 10.88, 0.0], [0.0, 0.0, 33.259]], "sites_fractional": [["Si", 0.9632, 0.9869, 0.4141], ["Si", 0.2606, 0.2677, 0.4065], ["Si", 0.9791, 0.4751, 0.4057], ["Si", 0.2482, 0.7684, 0.4092], ["Si", 0.4644, 0.9778, 0.4096], ["Si", 0.7675, 0.2844, 0.4145], ["Si", 0.4609, 0.4893, 0.4109], ["Si", 0.7588, 0.7616, 0.4091], ["Si", 0.1148, 0.3647, 0.3651], ["Si", 0.3753, 0.1278, 0.3669], ["Si", 0.1099, 0.8825, 0.371], ["Si", 0.3664, 0.6318, 0.3677], ["Si", 0.6143, 0.3786, 0.3731], ["Si", 0.8665, 0.1355, 0.3716], ["Si", 0.6166, 0.8725, 0.3704], ["Si", 0.871, 0.6239, 0.3685], ["Si", 0.9929, 0.2415, 0.3257], ["Si", 0.2451, 0.9988, 0.3282], ["Si", 0.997, 0.7498, 0.3277], ["Si", 0.2453, 0.4985, 0.3274], ["Si", 0.5041, 0.2514, 0.3274], ["Si", 0.7458, 0.0019, 0.3296], ["Si", 0.4971, 0.7501, 0.3269], ["Si", 0.7446, 0.4975, 0.3286], ["Si", 0.125, 0.125, 0.2862], ["Si", 0.375, 0.375, 0.2862], ["Si", 0.125, 0.625, 0.2862], ["Si", 0.375, 0.875, 0.2862], ["Si", 0.625, 0.125, 0.2862], ["Si", 0.875, 0.375, 0.2862], ["Si", 0.625, 0.625, 0.2862], ["Si", 0.875, 0.875, 0.2862], ["Si", 0.0, 0.0, 0.2453], ["Si", 0.25, 0.25, 0.2453], ["Si", 0.0, 0.5, 0.2453], ["Si", 0.25, 0.75, 0.2453], ["Si", 0.5, 0.0, 0.2453], ["Si", 0.75, 0.25, 0.2453], ["Si", 0.5, 0.5, 0.2453], ["Si", 0.75, 0.75, 0.2453], ["Si", 0.125, 0.375, 0.2044], ["Si", 0.375, 0.125, 0.2044], ["Si", 0.125, 0.875, 0.2044], ["Si", 0.375, 0.625, 0.2044], ["Si", 0.625, 0.375, 0.2044], ["Si", 0.875, 0.125, 0.2044], ["Si", 0.625, 0.875, 0.2044], ["Si", 0.875, 0.625, 0.2044], ["Si", 0.0, 0.25, 0.1636], ["Si", 0.25, 0.0, 0.1636], ["Si", 0.0, 0.75, 0.1636], ["Si", 0.25, 0.5, 0.1636], ["Si", 0.5, 0.25, 0.1636], ["Si", 0.75, 0.0, 0.1636], ["Si", 0.5, 0.75, 0.1636], ["Si", 0.75, 0.5, 0.1636], ["Si", 0.125, 0.125, 0.1227], ["Si", 0.375, 0.375, 0.1227], ["Si", 0.125, 0.625, 0.1227], ["Si", 0.375, 0.875, 0.1227], ["Si", 0.625, 0.125, 0.1227], ["Si", 0.875, 0.375, 0.1227], ["Si", 0.625, 0.625, 0.1227], ["Si", 0.875, 0.875, 0.1227], ["Si", 0.0056, 0.9915, 0.0819], ["Si", 0.2522, 0.243, 0.0799], ["Si", 0.0097, 0.493, 0.0795], ["Si", 0.254, 0.75, 0.0829], ["Si", 0.4971, 0.0052, 0.0791], ["Si", 0.7545, 0.2473, 0.0824], ["Si", 0.5055, 0.4994, 0.0844], ["Si", 0.7556, 0.7449, 0.0784], ["Si", 0.1359, 0.3633, 0.0362], ["Si", 0.3778, 0.135, 0.033], ["Si", 0.1395, 0.8766, 0.0398], ["Si", 0.3865, 0.6258, 0.0449], ["Si", 0.6301, 0.3799, 0.0441], ["Si", 0.895, 0.1325, 0.0425], ["Si", 0.615, 0.8694, 0.0389], ["Si", 0.8969, 0.6242, 0.0357], ["Si", 0.9943, 0.256, 0.9907], ["Si", 0.2665, 0.9861, 0.9921], ["Si", 0.0757, 0.7066, 0.9993], ["Si", 0.2826, 0.4921, 0.0033], ["Si", 0.4933, 0.2942, 0.9964], ["Si", 0.7743, 0.9874, 0.0128], ["Si", 0.4637, 0.7652, 0.9965], ["Si", 0.7853, 0.4675, 0.0034], ["N", 0.2205, 0.9308, 0.5027], ["Al", 0.5487, 0.4998, 0.7683], ["Al", 0.8034, 0.0472, 0.9222], ["Al", 0.226, 0.8311, 0.9382], ["N", 0.1487, 0.4411, 0.5913], ["N", 0.1013, 0.2907, 0.7772], ["N", 0.5948, 0.8358, 0.6803], ["Al", 0.8997, 0.351, 0.7156], ["Al", 0.5582, 0.9581, 0.4992], ["N", 0.5932, 0.3088, 0.6791], ["Al", 0.0455, 0.9198, 0.5038], ["Al", 0.1664, 0.926, 0.7305], ["N", 0.6166, 0.3251, 0.5879], ["Al", 0.2166, 0.9371, 0.6428], ["N", 0.5478, 0.5779, 0.5378], ["N", 0.7422, 0.977, 0.5013], ["N", 0.5266, 0.0874, 0.7234], ["N", 0.0017, 0.5165, 0.9116], ["Al", 0.6381, 0.4817, 0.8534], ["N", 0.0293, 0.9249, 0.5606], ["Al", 0.4631, 0.4691, 0.5033], ["Al", 0.7446, 0.8199, 0.7829], ["Al", 0.6617, 0.4803, 0.6776], ["N", 0.9537, 0.2584, 0.5078], ["N", 0.5804, 0.0609, 0.8178], ["N", 0.4827, 0.8036, 0.5024], ["Al", 0.8335, 0.6266, 0.6479], ["N", 0.2584, 0.6978, 0.9001], ["Al", 0.5255, 0.2396, 0.6316], ["N", 0.0753, 0.8451, 0.8284], ["Al", 0.722, 0.0258, 0.6257], ["N", 0.3789, 0.2537, 0.5969], ["Al", 0.1983, 0.5461, 0.5443], ["Al", 0.4859, 0.9763, 0.6789], ["N", 0.8119, 0.1137, 0.5856], ["Al", 0.2132, 0.953, 0.8216], ["Al", 0.6342, 0.8189, 0.9265], ["Al", 0.7519, 0.8995, 0.6953], ["Al", 0.7391, 0.308, 0.949], ["Al", 0.7459, 0.7204, 0.8661], ["N", 0.9902, 0.0418, 0.4663], ["Al", 0.0541, 0.2966, 0.5555], ["Al", 0.022, 0.7228, 0.7917], ["N", 0.7787, 0.859, 0.8357], ["Al", 0.5917, 0.9965, 0.7677], ["Al", 0.439, 0.6716, 0.9004], ["Al", 0.6183, 0.7674, 0.6251], ["N", 0.8688, 0.7191, 0.7637], ["N", 0.6662, 0.5967, 0.6311], ["Al", 0.9588, 0.4112, 0.482], ["N", 0.7612, 0.2037, 0.9056], ["Al", 0.2382, 0.5192, 0.4545], ["N", 0.8731, 0.3883, 0.4324], ["N", 0.1113, 0.7614, 0.7403], ["N", 0.0821, 0.1888, 0.5995], ["N", 0.0373, 0.2197, 0.9426], ["N", 0.0412, 0.9726, 0.6444], ["N", 0.753, 0.9548, 0.7498], ["Al", 0.5379, 0.7218, 0.7215], ["Al", 0.3195, 0.8013, 0.4837], ["Al", 0.3409, 0.0882, 0.7297], ["N", 0.242, 0.344, 0.8972], ["Al", 0.2174, 0.6382, 0.7257], ["N", 0.4043, 0.5382, 0.6119], ["N", 0.947, 0.9796, 0.8991], ["N", 0.2864, 0.9911, 0.5924], ["N", 0.5447, 0.0533, 0.5479], ["Al", 0.0587, 0.2063, 0.8223], ["N", 0.876, 0.7775, 0.6775], ["N", 0.5576, 0.3315, 0.7699], ["N", 0.4115, 0.4245, 0.9727], ["Al", 0.4591, 0.9738, 0.5913], ["Al", 0.7807, 0.2817, 0.5868], ["Al", 0.6875, 0.1646, 0.7027], ["Al", 0.0326, 0.3145, 0.632], ["N", 0.6396, 0.9866, 0.9095], ["Al", 0.2986, 0.0304, 0.463], ["N", 0.7126, 0.7231, 0.4571], ["N", 0.9125, 0.104, 0.8186], ["N", 0.9835, 0.3264, 0.857], ["Al", 0.8336, 0.5737, 0.921], ["Al", 0.0905, 0.171, 0.4866], ["Al", 0.365, 0.8206, 0.7688], ["N", 0.7396, 0.8727, 0.5932], ["N", 0.5822, 0.2411, 0.9583], ["Al", 0.9882, 0.0492, 0.5966], ["N", 0.2291, 0.1885, 0.4526], ["N", 0.2883, 0.4645, 0.5059], ["N", 0.7025, 0.3233, 0.833], ["N", 0.0602, 0.7662, 0.95], ["N", 0.3729, 0.6919, 0.7311], ["Al", 0.4834, 0.2737, 0.7237], ["Al", 0.5858, 0.1546, 0.9109], ["N", 0.4732, 0.2926, 0.5044], ["N", 0.2143, 0.6937, 0.457], ["N", 0.9406, 0.6752, 0.6041], ["O", 0.1503, 0.4898, 0.7327], ["N", 0.561, 0.5752, 0.8146], ["Al", 0.2412, 0.1537, 0.5811], ["Al", 0.5588, 0.2, 0.4679], ["N", 0.1906, 0.7662, 0.6392], ["Al", 0.5594, 0.2273, 0.8253], ["Al", 0.1265, 0.6146, 0.9296], ["Al", 0.716, 0.002, 0.5545], ["Al", 0.4021, 0.3779, 0.9094], ["Al", 0.073, 0.3488, 0.9068], ["N", 0.1777, 0.099, 0.8528], ["N", 0.2799, 0.9765, 0.7692], ["Al", 0.988, 0.5254, 0.5813], ["N", 0.5084, 0.5076, 0.8969], ["Al", 0.0834, 0.0758, 0.9162], ["N", 0.3476, 0.8537, 0.979], ["Al", 0.8758, 0.0747, 0.7638], ["N", 0.1781, 0.5919, 0.9818], ["Al", 0.6297, 0.9445, 0.8548], ["N", 0.1943, 0.2137, 0.5303], ["N", 0.8612, 0.3387, 0.9872], ["Al", 0.3097, 0.4076, 0.6048], ["N", 0.9482, 0.7763, 0.5049], ["Al", 0.9561, 0.4998, 0.8564], ["Al", 0.2055, 0.8783, 0.5587], ["N", 0.3056, 0.9746, 0.6887], ["N", 0.3197, 0.2508, 0.7186], ["N", 0.465, 0.2309, 0.876], ["Al", 0.043, 0.6479, 0.484], ["Al", 0.8158, 0.8405, 0.4762], ["N", 0.331, 0.4003, 0.4246], ["Al", 0.8098, 0.5755, 0.7374], ["N", 0.5, 0.5472, 0.4563], ["Al", 0.2945, 0.2051, 0.8723], ["N", 0.3297, 0.7803, 0.8212], ["Al", 0.3212, 0.6928, 0.6131], ["Al", 0.9716, 0.0788, 0.6833], ["Al", 0.4507, 0.7169, 0.5498], ["Al", 0.5815, 0.6667, 0.483], ["N", 0.5472, 0.0618, 0.6332], ["N", 0.7177, 0.2061, 0.4566], ["N", 0.003, 0.9907, 0.7309], ["N", 0.8012, 0.2198, 0.7396], ["N", 0.5527, 0.8199, 0.7731], ["Al", 0.9045, 0.7988, 0.565], ["N", 0.8322, 0.9563, 0.9687], ["N", 0.8636, 0.8726, 0.4239], ["N", 0.4797, 0.0525, 0.4585], ["Al", 0.4994, 0.7274, 0.8217], ["N", 0.8779, 0.4438, 0.7652], ["Al", 0.0207, 0.7946, 0.6409], ["N", 0.2043, 0.9996, 0.9439], ["Al", 0.9345, 0.9472, 0.8447], ["N", 0.0632, 0.5103, 0.449], ["N", 0.7918, 0.0571, 0.6737], ["N", 0.469, 0.7984, 0.5993], ["N", 0.566, 0.7732, 0.8717], ["N", 0.3393, 0.8901, 0.4293], ["Al", 0.1938, 0.7111, 0.8461], ["N", 0.5243, 0.7022, 0.9521], ["N", 0.6301, 0.5743, 0.7255], ["Al", 0.2994, 0.2942, 0.4959], ["Al", 0.9546, 0.8149, 0.7252], ["Al", 0.8392, 0.1246, 0.4841], ["N", 0.2691, 0.7088, 0.5537], ["N", 0.8364, 0.4929, 0.6855], ["Al", 0.1672, 0.3119, 0.7276], ["Al", 0.0508, 0.4506, 0.7808], ["N", 0.7194, 0.4888, 0.9544], ["N", 0.7912, 0.743, 0.9202], ["N", 0.0269, 0.5288, 0.5261], ["Al", 0.5067, 0.2275, 0.555], ["N", 0.0254, 0.2661, 0.6862], ["Al", 0.9187, 0.848, 0.9359], ["Al", 0.8348, 0.2381, 0.8563], ["N", 0.9142, 0.3771, 0.5946], ["Al", 0.7454, 0.3319, 0.7789], ["Al", 0.5668, 0.5122, 0.5912], ["N", 0.7917, 0.5566, 0.8651], ["Al", 0.5541, 0.5292, 0.951], ["N", 0.0711, 0.5824, 0.8197]]}, "definitions": "The barrier for holes is the channel's valence edge less the insulator's, and that for electrons is the insulator's conduction edge less the channel's. By our own rule, the glass's valence edge passes over one filled level for every 20 anions, which in oxides usually puts it 0.2 to 0.7 eV under the highest, and with nitrogen can put it further. Its conduction edge passes over up to as many empty levels that are spread over fewer than ten atoms.", "run_times": ["r²SCAN and HSE06 on the channel's crystal in our DFT code (8 atoms): 26 s on 16 vCPUs (Intel Xeon).", "melt, quench and vibrations of the glass with PET-MAD, 6 runs (142 atoms): 3,089 to 3,964 s each on 4 vCPUs (AMD EPYC).", "r²SCAN relaxation of the glass in our DFT code, 6 runs (142 atoms): 77 to 174 s each on 16 vCPUs (AMD EPYC, Intel Xeon).", "levels of the glass in our DFT code, once with HSE06 and twice with dielectric-dependent PBE0, 6 runs (142 atoms): 147 to 551 s each on 16 vCPUs (AMD EPYC, Intel Xeon).", "melt and quench of the insulator on the channel with PET-MAD, 10 runs (265 atoms): 791 to 3,339 s each on 16 vCPUs (AMD EPYC, Intel Xeon).", "r²SCAN relaxation of the stack in our DFT code, 10 runs (265 atoms): 75 to 267 s each on 16 vCPUs (AMD EPYC, Intel Xeon)."]}